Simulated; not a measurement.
{"formula": "Cs4Bi2MnCl12", "space_group": "R-3m", "property": "orbital make-up of the electronic states", "method": {"name": "r²SCAN+U+rVV10 (U = 1.7 eV on Mn), with Löwdin's projections of the states", "program": "our DFT code", "known_error": "In our tests on eleven compounds of Cr to Ni, VASP's U, which acts on other orbitals than our DFT code's, gave the d states 1 to 9 points more of the valence edge, in one made the lowest empty state another band's, and moved the d states' centre up by up to 0.4 eV and the anion's p down by up to 0.6 in the five where those were compared, while another choice of orbitals often changes a share by 10 to 60% of itself."}, "notes": ["Our DFT code projects the states on free atoms' orbitals, made orthogonal by Löwdin's method, and our own script averages over energy, so counts and shares are approximate.", "A shell's centre is the mean energy of the middle 80% of its filled states, over all its element's atoms, and its marks are the means around their 10% and 90% points. Its count includes its share of the bonds, so a formally empty shell has one too.", "Energies are from the valence-band top, and states are counted down to −12 eV, or −17 for Cs 5p, Bi 6s, Bi 6p and Cl 3p. A shell may have gaps between its marks, so its centre is a mean and needn't be a level. Weight in a distant band can pull a mark far out, and the centre too.", "The U lowers the filled states of the shell that it acts on and raises the empty ones, so these figures depend on its size.", "The shares of the highest filled and the lowest empty state are means over any states that are degenerate with them. Those within 0.3 eV can differ, since a flatter band nearby can outweigh that state.", "The rest of the states lies in shells that aren't named, such as most elements' outer s, or in no orbital, as between the atoms. Most metals' empty p shells aren't projected on, so their neighbours' counts and shares take in part of that weight.", "The empty d shell of Cs isn't projected on, so the other atoms' shares take in part of that weight.", "These states are calculated without spin–orbit coupling, which would split Bi 6p and Cs 5p.", "The remaining notes are on the crystal's structure and ground state.", "In our tests on five chlorides and bromides, the gap in r²SCAN with a U was up to 1.5 eV too narrow.", "With spin–orbit coupling a gap in r²SCAN+U+rVV10 is usually too narrow, so it needn't be nearer the real one than the gap without.", "r²SCAN+U+rVV10 can choose the wrong magnetic order, or give one to a crystal that really has none."], "caution": "The crystal's structure or ground state is in some doubt; see the notes after the results.", "values": {"filled_shells": {"Cs 5p": {"electrons_per_atom": 6.0, "centre_eV": -6.95, "lower_mark_eV": -7.0, "upper_mark_eV": -6.9}, "Bi 6s": {"electrons_per_atom": 1.9, "centre_eV": -9.31, "lower_mark_eV": -13.9, "upper_mark_eV": -1.5}, "Bi 6p": {"electrons_per_atom": 1.9, "centre_eV": null, "lower_mark_eV": null, "upper_mark_eV": -2.5}, "Mn 3d": {"electrons_per_atom": 5.2, "centre_eV": -2.98, "lower_mark_eV": -4.4, "upper_mark_eV": -0.9}, "Cl 3p": {"electrons_per_atom": 5.6, "centre_eV": -2.18, "lower_mark_eV": -4.0, "upper_mark_eV": -1.3}}, "shares_within_0.3_eV_of_the_valence_band_top_percent": {"Cl 3p": 67, "Mn 3d": 21, "Bi 6s": 9, "Bi 6p": 1, "the rest": 2}, "shares_within_0.3_eV_of_the_conduction_band_bottom_percent": {"Bi 6p": 56, "Cl 3p": 18, "Mn 3d": 4, "the rest": 22}, "shares_of_the_highest_filled_state_percent": {"Cl 3p": 68, "Mn 3d": 19, "Bi 6s": 10, "the rest": 1}, "shares_of_the_lowest_empty_state_percent": {"Bi 6p": 57, "Cl 3p": 16, "Mn 3d": 3, "Bi 6s": 1, "the rest": 23}}, "structure": {"cell": {"a": 7.474, "c": 36.689}, "sites": [["Cs", "6c", 0, 0, 0.1257], ["Cs", "6c", 0, 0, 0.3763], ["Bi", "6c", 0, 0, 0.2467], ["Mn", "3a", 0, 0, 0], ["Cl", "18h", 0.1586, 0.8414, 0.9605], ["Cl", "18h", 0.1664, 0.8336, 0.208]], "relaxed_in": "r²SCAN+U+rVV10 (U = 1.7 eV on Mn)", "starting_structure": "a calculated one from the Open Quantum Materials Database"}, "ground_state": {"method": "r²SCAN+U+rVV10", "program": "our DFT code", "energy_above_hull_meV_per_atom": 0, "magnetic_order": "antiferromagnetic", "kind_of_order_is_decided_in_this_method": false}, "notes_on_the_results": {"notes": ["Part of Bi 6p lies far down, among the s bands, which pull its lower mark down to −14.6 eV, and can pull its centre too, which comes out at −5.29 eV, so neither is given as a value.", "The highest energy at which Cs 5p holds most of the states is −6.85 eV, and the next band begins 2.00 eV above that.", "The remaining notes are on the crystal's structure and ground state.", "The magnetic order is undecided, since the lowest states are too close to rank with confidence. The spins lie 7.5 Å or more apart and hardly couple, so they would be paramagnetic at all but the lowest temperatures.", "The gap depends on the order: in r²SCAN+U+rVV10 and on the same k-points, another state, with a net moment of 5.0 μB per formula unit, has a gap that is 0.14 eV narrower.", "The ground state's band edges weren't searched for again with spin–orbit coupling, so its gap with that may be too wide."]}, "run_times": {"this_property": ["Our DFT code, r²SCAN+U+rVV10 single point with density of states (38 atoms, 48 k-points, 320-point k-mesh for the density of states, spin-polarised): 5.5 min on 16 vCPUs (AMD EPYC)."]}}